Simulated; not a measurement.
{"series": "the reactions of one N vacancy (at N173, a vacancy of N) in a stack of h-BN on monolayer WSe₂, by the reagent", "what_changes": "the reagent", "about": "These values are gathered from the members' own records, and the series may have further members that aren't given here. A pair of members is compared in the methods that have both. The methods disagree on it if two put it in opposite orders, each by more than any stated margin, and it's otherwise too close to tell if one is within that margin. Signs are counted likewise. A percentage is null where the mean size is within the margin. Agreement between methods doesn't show that they're right.", "quantities": [{"quantity": "the barrier from the start, in eV", "methods_and_checks": ["Plane-wave PAW DFT, with waves that fade out about a cutoff of 510 eV and end at 561, the one k-point (¼, ¼, ¼) and 0.01 eV of Gaussian smearing. A learned potential proposed each route, and r²SCAN and HSE06 each relaxed its ends and its elastic band, unless a member's note says otherwise. The other hybrids are single points on HSE06's path, and the other functionals on r²SCAN's. Each member has its own lowest route, so the partner atoms can differ, as well as what the series changes. A route has a start and an end. Each is this route's own local minimum, with the reactants or the products side by side, and their lowest form can lie well under it. In this stack r²SCAN has rVV10 and HSE06 has D3(BJ), and the others have no dispersion. Against 10 measured activation energies of H₂'s reaction with dangling bonds and of the H's loss, with zero-point terms, HSE06 was 0.35 eV off on average (16% of their size). That missed our marks, but beat predicting no change between like cases. The others' mean misses were: HISS 0.36 eV (17%), r²SCAN 0.39 eV (18%). At the Si and Ge of a channel, its barriers counted from H₂ in the gas were on average 0.33 eV too low (21%), and its energies to free an H atom 0.48 eV too high (18%). Some of the measured barriers count from H₂ dissolved in the oxide, which could move that first error by 0.1 eV (6%) either way. Those are all in Si, SiGe, SiC or SiO₂, and no other material's, passivant's or step's energy was checked."], "members": [{"member": "H that leaves", "note": "The step is H in the N vacancy → the vacancy + H on a nearby anion, in a cell of charge +2.", "HSE06": 1.68, "HISS": 1.98, "r²SCAN": 1.53}, {"member": "H₂", "note": "The step is the N vacancy + H₂ → 2 H on its cations, in a cell of charge +1. In HSE06 and r²SCAN the program warned that an end may lie above its minimum, which would make the barrier from it too low. In HSE06 and r²SCAN an atom over 5 Å away moves by over 0.4 Å between the ends, so the energies may include a change in the stack itself.", "HSE06": 0.14, "HISS": 0.17, "r²SCAN": 0.16}], "agreement": {"margin": 0.05, "all methods": {"on_each_member's_sign": {"agree": 2, "disagree": 0}, "on_each_pair's_order": {"agree": 1, "disagree": 0}}, "HISS against HSE06": {"on_each_member's_sign": {"agree": 2, "disagree": 0}, "on_each_pair's_order": {"agree": 1, "disagree": 0}, "mean_difference": 0.165, "mean_absolute_difference_as_percent_of_the_mean_size": 18.1, "mean_absolute_difference_in_changes_between_members_as_percent_of_their_mean_size": 17.5}, "r²SCAN against HSE06": {"on_each_member's_sign": {"agree": 2, "disagree": 0}, "on_each_pair's_order": {"agree": 1, "disagree": 0}, "mean_difference": -0.065, "mean_absolute_difference_as_percent_of_the_mean_size": 9.3, "mean_absolute_difference_in_changes_between_members_as_percent_of_their_mean_size": 11.0}}}, {"quantity": "the reverse barrier, in eV", "methods_and_checks": ["Plane-wave PAW DFT, with waves that fade out about a cutoff of 510 eV and end at 561, the one k-point (¼, ¼, ¼) and 0.01 eV of Gaussian smearing. A learned potential proposed each route, and r²SCAN and HSE06 each relaxed its ends and its elastic band, unless a member's note says otherwise. The other hybrids are single points on HSE06's path, and the other functionals on r²SCAN's. Each member has its own lowest route, so the partner atoms can differ, as well as what the series changes. A route has a start and an end. Each is this route's own local minimum, with the reactants or the products side by side, and their lowest form can lie well under it. In this stack r²SCAN has rVV10 and HSE06 has D3(BJ), and the others have no dispersion. Against 10 measured activation energies of H₂'s reaction with dangling bonds and of the H's loss, with zero-point terms, HSE06 was 0.35 eV off on average (16% of their size). That missed our marks, but beat predicting no change between like cases. The others' mean misses were: HISS 0.36 eV (17%), r²SCAN 0.39 eV (18%). At the Si and Ge of a channel, its barriers counted from H₂ in the gas were on average 0.33 eV too low (21%), and its energies to free an H atom 0.48 eV too high (18%). Some of the measured barriers count from H₂ dissolved in the oxide, which could move that first error by 0.1 eV (6%) either way. Those are all in Si, SiGe, SiC or SiO₂, and no other material's, passivant's or step's energy was checked."], "members": [{"member": "H that leaves", "note": "The step is H in the N vacancy → the vacancy + H on a nearby anion, in a cell of charge +2.", "HSE06": 1.52, "HISS": 1.64, "r²SCAN": 1.25}, {"member": "H₂", "note": "The step is the N vacancy + H₂ → 2 H on its cations, in a cell of charge +1. In HSE06 and r²SCAN the program warned that an end may lie above its minimum, which would make the barrier from it too low. In HSE06 and r²SCAN an atom over 5 Å away moves by over 0.4 Å between the ends, so the energies may include a change in the stack itself.", "HSE06": 2.0, "HISS": 2.23, "r²SCAN": 1.98}], "agreement": {"margin": 0.05, "all methods": {"on_each_member's_sign": {"agree": 2, "disagree": 0}, "on_each_pair's_order": {"agree": 1, "disagree": 0}}, "HISS against HSE06": {"on_each_member's_sign": {"agree": 2, "disagree": 0}, "on_each_pair's_order": {"agree": 1, "disagree": 0}, "mean_difference": 0.175, "mean_absolute_difference_as_percent_of_the_mean_size": 9.9, "mean_absolute_difference_in_changes_between_members_as_percent_of_their_mean_size": 22.9}, "r²SCAN against HSE06": {"on_each_member's_sign": {"agree": 2, "disagree": 0}, "on_each_pair's_order": {"agree": 1, "disagree": 0}, "mean_difference": -0.145, "mean_absolute_difference_as_percent_of_the_mean_size": 8.2, "mean_absolute_difference_in_changes_between_members_as_percent_of_their_mean_size": 52.1}}}, {"quantity": "the reaction energy, in eV", "methods_and_checks": ["Plane-wave PAW DFT, with waves that fade out about a cutoff of 510 eV and end at 561, the one k-point (¼, ¼, ¼) and 0.01 eV of Gaussian smearing. A learned potential proposed each route, and r²SCAN and HSE06 each relaxed its ends and its elastic band, unless a member's note says otherwise. The other hybrids are single points on HSE06's path, and the other functionals on r²SCAN's. Each member has its own lowest route, so the partner atoms can differ, as well as what the series changes. A route has a start and an end. Each is this route's own local minimum, with the reactants or the products side by side, and their lowest form can lie well under it. In this stack r²SCAN has rVV10 and HSE06 has D3(BJ), and the others have no dispersion. Against 10 measured activation energies of H₂'s reaction with dangling bonds and of the H's loss, with zero-point terms, HSE06 was 0.35 eV off on average (16% of their size). That missed our marks, but beat predicting no change between like cases. The others' mean misses were: HISS 0.36 eV (17%), r²SCAN 0.39 eV (18%). At the Si and Ge of a channel, its barriers counted from H₂ in the gas were on average 0.33 eV too low (21%), and its energies to free an H atom 0.48 eV too high (18%). Some of the measured barriers count from H₂ dissolved in the oxide, which could move that first error by 0.1 eV (6%) either way. Those are all in Si, SiGe, SiC or SiO₂, and no other material's, passivant's or step's energy was checked."], "members": [{"member": "H that leaves", "note": "The step is H in the N vacancy → the vacancy + H on a nearby anion, in a cell of charge +2.", "HSE06": 0.16, "HISS": 0.33, "r²SCAN": 0.27}, {"member": "H₂", "note": "The step is the N vacancy + H₂ → 2 H on its cations, in a cell of charge +1. In HSE06 and r²SCAN the program warned that an end may lie above its minimum, which would make the barrier from it too low. In HSE06 and r²SCAN an atom over 5 Å away moves by over 0.4 Å between the ends, so the energies may include a change in the stack itself.", "HSE06": -1.87, "HISS": -2.06, "r²SCAN": -1.83}], "agreement": {"margin": 0.05, "all methods": {"on_each_member's_sign": {"agree": 2, "disagree": 0}, "on_each_pair's_order": {"agree": 1, "disagree": 0}}, "HISS against HSE06": {"on_each_member's_sign": {"agree": 2, "disagree": 0}, "on_each_pair's_order": {"agree": 1, "disagree": 0}, "mean_difference": -0.01, "mean_absolute_difference_as_percent_of_the_mean_size": 17.7, "mean_absolute_difference_in_changes_between_members_as_percent_of_their_mean_size": 17.7}, "r²SCAN against HSE06": {"on_each_member's_sign": {"agree": 2, "disagree": 0}, "on_each_pair's_order": {"agree": 1, "disagree": 0}, "mean_difference": 0.075, "mean_absolute_difference_as_percent_of_the_mean_size": 7.4, "mean_absolute_difference_in_changes_between_members_as_percent_of_their_mean_size": 3.4}}}]}